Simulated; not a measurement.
{"formula": "BiSCl", "space_group": "Pnma", "property": "relaxed structure and ground state", "method": {"name": "PBE", "program": "dft", "in_general": "The crystal is relaxed with density functional theory in a plane-wave PAW code, using PBE, a GGA functional, with spin. DFT starts from a learned potential's guess (PET-MAD or PET-OMat) where that lies near the starting structure, and from the starting structure too where the guess goes far. A few collinear magnetic orders are tried wherever a moment survives, and the relaxation keeps the starting symmetry unless such an order lowers it. All this is at 0 K, for perfectly ordered crystals, without zero-point energy, spin–orbit coupling, a Hubbard U or long-range dispersion forces.", "caveats": ["Spin–orbit coupling, which is left out, may narrow this gap. In our tests on 266 insulators with bismuth, pooled over methods from PBE and r²SCAN to hybrids and G₀W₀, it took 0.45 eV off the gap in the median, and up to 1.7."]}, "structure": {"cell": {"a": 7.685, "b": 3.991, "c": 11.722}, "sites": [["Bi", "4c", 0.1073, 0.25, 0.1271], ["S", "4c", 0.3049, 0.25, 0.478], ["Cl", "4c", 0.0666, 0.25, 0.7309]], "relaxed_in": "PBE", "starting_structure": "a measured one from the Crystallography Open Database", "before_relaxation": {"space_group": "Pnma", "cell": {"a": 7.751, "b": 3.995, "c": 9.992}, "sites": [["Bi", "4c", 0.1397, 0.25, 0.1323], ["S", "4c", 0.3214, 0.25, 0.4514], ["Cl", "4c", 0.0194, 0.25, 0.6927]]}}, "values": {"volume_Å3_per_atom": 29.97, "density_g_per_cm3": 5.11, "formation_energy_eV_per_atom": -0.68, "band_gap_eV": 1.86, "least_direct_gap_eV": 1.86, "magnetic_order": "none"}, "measured": ["Measured at an unlisted temperature: a = 7.751 Å, b = 3.995 Å and c = 9.992 Å (Voutsas and Rentzeperis, Zeitschrift für Kristallographie 152, 109, 1980; COD 8103601). The relaxed volume is 16.2% larger. In the measured cell, the relaxed fractional coordinates put every atom within 0.53 Å of its measured place."], "notes_on_the_results": {"notes": ["Relaxed BiSCl: space group Pnma, 12 atoms in the primitive cell, 29.97 Å³ per atom, 5.11 g/cm³", "Neighbours: Bi has 3 S (1 at 2.63 and 2 at 2.74 Å) and 4 Cl (2 at 2.92 and 2 at 3.43 Å). S has 3 Bi (1 at 2.63 and 2 at 2.74 Å). Cl has 4 Bi (2 at 2.92 and 2 at 3.43 Å, the nearest two 86° apart). The shortest Bi–Bi distance is 3.95 Å.", "The strongest bonds, judged by their lengths, form chains, and the shortest contact between those is Bi–Cl at 3.43 Å.", "DFT ends in this structure from a learned potential's guess, which lay near the starting structure.", "Formation energy: −0.680 eV per atom, from rhombohedral Bi (space group R-3m), orthorhombic S₈ (space group Fddd) and Cl₂ molecules.", "Magnetism: no moments survive from a start with parallel spins.", "Band gap (PBE): 1.86 eV, direct, at Γ. Spin–orbit coupling, which is left out, may narrow this gap. In our tests on 266 insulators with bismuth, pooled over methods from PBE and r²SCAN to hybrids and G₀W₀, it took 0.45 eV off the gap in the median, and up to 1.7."]}, "run_times": {"this_calculation": ["PBE single point (12 atoms, 36 k-points, spin-polarised): 7 s on 4 vCPUs (AMD EPYC).", "PBE relaxation, 2 runs (12 atoms): 9 s (24 k-points, 5 steps) and 23 s (36 k-points, 16 steps) on 4 vCPUs (AMD EPYC).", "PBE relaxation (12 atoms, 120 k-points, 2 steps): 8 s on 16 vCPUs (Intel Xeon).", "PBE single point with band energies, 2 runs (12 atoms, 24 k-points): 5 s (bands at 9 k-points) and 12 s (bands at 70 k-points) on 4 vCPUs (AMD EPYC).", "Together these used 5.9 vCPU-minutes."]}}